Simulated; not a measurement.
{"formula": "Ba8AsP3I4", "space_group": "R-3m", "property": "orbital make-up of the electronic states", "method": {"name": "r²SCAN+rVV10, with Löwdin's projections of the states", "program": "our DFT code", "known_error": "In our tests on 61 crystals, our DFT code and VASP agreed within 0.05 eV on a centre and 1 point on a share nine times in ten, but another choice of orbitals often changes a share by 10 to 60% of itself, and typically moves a centre by 0.1 eV, or by 0.3 for an early metal's d and 0.7 for a metal's p."}, "notes": ["Our DFT code projects the states on free atoms' orbitals, made orthogonal by Löwdin's method, and our own script averages over energy, so counts and shares are approximate.", "A shell's centre is the mean energy of the middle 80% of its filled states, over all its element's atoms, and its marks are the means around their 10% and 90% points. Its count includes its share of the bonds, so a formally empty shell has one too.", "Energies are from the valence-band top, and states are counted down to −17 eV. A shell may have gaps between its marks, so its centre is a mean and needn't be a level. Weight in a distant band can pull a mark far out, and the centre too.", "The shares of the highest filled and the lowest empty state are means over any states that are degenerate with them. Those within 0.3 eV can differ, since a flatter band nearby can outweigh that state.", "The rest of the states lies in shells that aren't named, such as most elements' outer s, or in no orbital, as between the atoms. Most metals' empty p shells aren't projected on, so their neighbours' counts and shares take in part of that weight.", "The empty d shell of Ba is projected on for the shares, and not for the counts.", "The d shell of Ba is wide enough to take in part of the neighbours' states, so its weight in the filled states can be too high.", "These states are calculated without spin–orbit coupling, which would split Ba 5p and I 5p.", "The remaining notes are on the crystal's structure and ground state.", "The gap in r²SCAN+rVV10 is typically 20 to 30% too narrow, by our tests."], "values": {"filled_shells": {"Ba 5p": {"electrons_per_atom": 6.0, "centre_eV": -12.78, "lower_mark_eV": -13.1, "upper_mark_eV": -12.5}, "As 4s": {"electrons_per_atom": 1.8, "centre_eV": -8.24, "lower_mark_eV": -9.6, "upper_mark_eV": -8.2}, "As 4p": {"electrons_per_atom": 5.0, "centre_eV": -0.28, "lower_mark_eV": -1.0, "upper_mark_eV": -0.1}, "P 3p": {"electrons_per_atom": 5.0, "centre_eV": -0.33, "lower_mark_eV": -0.8, "upper_mark_eV": -0.1}, "I 5p": {"electrons_per_atom": 5.7, "centre_eV": -3.47, "lower_mark_eV": -3.9, "upper_mark_eV": -3.0}}, "shares_within_0.3_eV_of_the_valence_band_top_percent": {"P 3p": 50, "Ba 5d": 25, "As 4p": 19, "I 5p": 1, "the rest": 5}, "shares_within_0.3_eV_of_the_conduction_band_bottom_percent": {"Ba 5d": 93, "P 3p": 1, "I 5p": 1, "the rest": 5}, "shares_of_the_highest_filled_state_percent": {"As 4p": 37, "P 3p": 34, "Ba 5d": 23, "I 5p": 3, "the rest": 3}, "shares_of_the_lowest_empty_state_percent": {"Ba 5d": 96, "the rest": 4}}, "structure": {"cell": {"a": 9.498, "c": 24.726}, "sites": [["Ba", "6c", 0, 0, 0.2664], ["Ba", "18h", 0.165, 0.835, 0.5992], ["As", "3a", 0, 0, 0], ["P", "9e", 0.5, 0, 0], ["I", "3b", 0, 0, 0.5], ["I", "9d", 0.5, 0, 0.5]], "relaxed_in": "r²SCAN+rVV10", "starting_structure": "a calculated one from the Alexandria database"}, "ground_state": {"method": "r²SCAN+rVV10", "program": "our DFT code", "energy_above_hull_meV_per_atom": 1, "magnetic_order": "none"}, "notes_on_the_results": {"notes": ["The highest energy at which Ba 5p holds most of the states is −12.36 eV, and the next band begins 4.10 eV above that."]}, "run_times": {"this_property": ["Our DFT code, r²SCAN+rVV10 single point with density of states, 2 runs (16 atoms, 4×4×4 k-mesh, 7×7×7 k-mesh for the density of states): 60 s to 1.8 min each on 16 vCPUs (Intel Xeon).", "Of these, the runs added for the analysis of the shells (methods run: r²SCAN+rVV10) used 16 vCPU-minutes.", "Of these, the runs added for the analysis of the band edges (methods run: r²SCAN+rVV10) used 28 vCPU-minutes.", "A calculation may also rest on runs that weren't added for it."]}}